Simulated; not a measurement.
{"formula": "CuAuIn", "space_group": "Imma", "property": "electric field gradients and quadrupole couplings", "method": {"name": "r²SCAN", "program": "dft", "known_error": "These runs use's own PAW data, which differ from the ground state's."}, "notes": ["The gradients are for atoms at rest. Vzz is the tensor's principal value of largest size. A coupling is the size of eQVzz/h, for the isotope's tabulated quadrupole moment Q (Stone, IAEA, INDC(NDS)-0833, 2021).", "Spin–orbit coupling is left out, which can move the gradients at and beside Au and In. In our tests it moved some heavy elements' by next to nothing, and Bi's in Bi₂Se₃ by over half."], "caution": "Some of these results are doubtful; see the notes after them.", "values": {"sites": {"Cu": {"Vzz_1e21_V_per_m2": -5.77, "asymmetry": 0.31, "isotope": "63Cu", "quadrupole_coupling_size_MHz": 30.7, "highest_NQR_line_MHz": 15.6}, "Au": {"Vzz_1e21_V_per_m2": -28.0, "asymmetry": 0.1, "Vzz_axis": "at 35° to its shortest bond (to Cu)", "isotope": "197Au", "quadrupole_coupling_size_MHz": 371, "highest_NQR_line_MHz": 186}, "In": {"Vzz_1e21_V_per_m2": -1.81, "asymmetry": 0.1, "isotope": "115In", "quadrupole_coupling_size_MHz": 33.7, "highest_NQR_line_MHz": 5.62}}}, "structure": {"cell": {"a": 5.238, "b": 5.499, "c": 7.235}, "sites": [["Cu", "4c", 0.25, 0.25, 0.25], ["Au", "4a", 0, 0, 0], ["In", "4e", 0, 0.25, 0.6161]], "relaxed_in": "r²SCAN", "starting_structure": "a calculated one from the Alexandria database"}, "ground_state": {"method": "r²SCAN", "program": "dft", "energy_above_hull_meV_per_atom": 123, "magnetic_order": "none"}, "notes_on_the_results": {"notes": ["Among the atoms of Au, Vzz lies along 2 different directions.", "By Löwdin's projections in the DFT code, Au's d orbitals hold 9.68 electrons, and dxy + dx²−y² − (dxz + dyz)/2 − dz² is +0.01, with z along the axis of Vzz. These counts move charge from anions to cations, so they compare only between sites with like neighbours, and to about 0.03 electron. A positive imbalance makes Vzz more positive, but uneven p orbitals, which aren't counted, often outweigh it.", "The gradient at Au is less sure than the known error says. Those of linear gold(I) were 11 to 38% too small, and those of square-planar gold(III) up to 1.9 mm/s off, most of all where the measured one is near zero.", "At Cu and In, a coarser mesh of k-points may change the gradient by up to a quarter, or by 0.04 × 10²¹ V/m² where it is small.", "The remaining notes are on the crystal's structure and ground state.", "The crystal's relaxation began in space group C2/c with 6 atoms in the primitive cell, and ended within 0.03 Å of the higher symmetry of space group Imma."]}, "run_times": {"this_property": ["r²SCAN single point with electric field gradients (6 atoms, 3,888 k-points): 2.6 min on 4 vCPUs (Intel Xeon).", "r²SCAN single point with electric field gradients on a coarser k-mesh as a check (6 atoms, 12×12×12 k-mesh): 68 s on 4 vCPUs (Intel Xeon).", "r²SCAN single point (6 atoms, 10×10×10 k-mesh): 41 s on 4 vCPUs (Intel Xeon).", "Together these used 18 vCPU-minutes."]}}